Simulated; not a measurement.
{"formula": "K2Fe(TeO4)2·2H2O", "space_group": "P-1", "property": "relaxed structure and formation energy", "method": {"name": "r²SCAN+U (U = 2.5 eV on Fe)", "program": "dft", "known_error": "On oxides and halides with a U in our tests, it missed measured formation enthalpies by 0.03 eV per atom and volumes by 1% on average. Its competing phases and elements may have used any of our builds. Put on one zero, their energies agreed within 0.13 meV per atom in nine of ten, but about one magnetic run in fifty ended in another state."}, "notes": ["The values with spin–orbit coupling rest on a further run, with no atom moved and the spins started along c. All the others leave it out.", "The hull is built from a list of measured and predicted phases of these elements, in the same method. Most of those were relaxed by a learned potential and then loosely by DFT, which in a few left the potential's cell as it was.", "The energies of the metals with a U, and of O₂, F₂ and Cl₂, each have a shift that is fitted to measured formation enthalpies.", "The formation energy leaves out zero-point energy, which matters with so much hydrogen.", "A label such as H1 counts that element's sites, in the structure's order.", "The formation energy is relative to bcc K, Fe's fitted energy, H₂ molecules, trigonal Te and O₂'s fitted energy.", "Our list of phases has no other structure of this formula, so none was compared.", "Its gap is called direct or indirect in the zone of the magnetic cell, which is twice as large as the crystal's primitive cell and folds its bands.", "In our tests on oxides, the gap in r²SCAN with a U missed measured ones by 0.5 eV on average, and was about as often too wide as too narrow.", "r²SCAN+U can choose the wrong magnetic order, or give one to a crystal that really has none."], "caution": "Some of these results are doubtful; see the notes after them.", "values": {"formation_energy_eV_per_atom": -1.326, "energy_above_hull_meV_per_atom": 98, "band_gap_eV": 1.09, "gap_is_direct": false, "least_direct_gap_eV": 1.11, "density_g_per_cm3": 3.54, "volume_Å3_per_atom": 13.65, "magnetic_order": "antiferromagnetic", "kind_of_order_is_decided_in_this_method": true, "net_moment_μB_per_formula_unit": 0.0, "formation_energy_with_spin_orbit_eV_per_atom": -1.319, "band_gap_with_spin_orbit_eV": 1.1, "dimensions_of_bonding": 3, "is_polar": false, "nearest_neighbours_Å": {"H–O": 0.98, "Te–O": 1.81, "Fe–O": 2.1, "K–O": 2.72}, "neighbours": {"K": "8 O (7 at 2.72 to 2.99 and 1 at 3.41 Å) [2 more O at 3.86 to 3.94 Å]", "Fe": "6 O (2 at 2.10, 2 at 2.15 and 2 at 2.17 Å) [FeO₆ octahedron, angles 85 to 95°]", "H1": "1 O at 0.98 Å, facing 1 O at 1.86 Å (O–H···O 151°)", "H2": "1 O at 0.99 Å, facing 1 O at 1.67 Å (O–H···O 174°)", "Te": "4 O at 1.81 to 1.84 Å [TeO₄ tetrahedron, angles 106 to 114°]", "O1": "2 H at 0.98 and 0.99 Å (102° apart), 1 Fe at 2.17 Å and 1 K at 2.76 Å", "O2": "1 Te at 1.84 Å, 1 Fe at 2.10 Å (Te–O–Fe 123°) and 2 K at 2.80 and 2.90 Å", "O3": "1 H at 1.67 Å (bonded to another atom), 1 Te at 1.81 Å and 1 K at 2.85 Å", "O4": "1 Te at 1.83 Å, 1 Fe at 2.15 Å (Te–O–Fe 135°) and 2 K at 2.99 and 3.41 Å", "O5": "1 Te at 1.82 Å and 2 K at 2.72 and 2.74 Å"}, "shortest_distances_of_other_pairs_Å": {"K–Te": 3.63, "K–Fe": 3.86}, "lowest_mixture_of_other_formulas": [{"formula": "K2H4TeO6", "space_group": "C2/c", "share_of_atoms": 0.436, "formation_energy_eV_per_atom": -1.421, "structure_is_by_analogy": true}, {"formula": "Fe2TeO6", "space_group": "P4_2/mnm", "share_of_atoms": 0.237, "formation_energy_eV_per_atom": -1.507, "structure_is_from": "the Materials Project"}, {"formula": "K6(H4TeO6)(H4Te2O10)·12H2O", "space_group": "P1", "share_of_atoms": 0.136, "formation_energy_eV_per_atom": -1.286, "structure_is_from": "the Materials Project"}, {"formula": "K2Te4O9", "space_group": "P2_1/c", "share_of_atoms": 0.099, "formation_energy_eV_per_atom": -1.42, "structure_is_from": "the Materials Project"}, {"formula": "KHTeO4", "space_group": "C2/c", "share_of_atoms": 0.092, "formation_energy_eV_per_atom": -1.431, "structure_is_from": "our own calculations"}], "energy_above_that_mixture_meV_per_atom": 98}, "structure": {"cell": {"a": 5.889, "b": 6.594, "c": 7.768, "alpha": 113.96, "beta": 96.53, "gamma": 104.2}, "sites": [["K", "2i", 0.2966, 0.6898, 0.2426], ["Fe", "1a", 0, 0, 0], ["H", "2i", 0.1235, 0.0143, 0.6934], ["H", "2i", 0.14, 0.1435, 0.3891], ["Te", "2i", 0.3549, 0.6932, 0.7545], ["O", "2i", 0.0358, 0.9943, 0.2791], ["O", "2i", 0.1134, 0.7047, 0.8863], ["O", "2i", 0.2976, 0.3885, 0.589], ["O", "2i", 0.366, 0.2201, 0.0646], ["O", "2i", 0.3658, 0.8805, 0.635]], "relaxed_in": "r²SCAN+U (U = 2.5 eV on Fe)", "before_relaxation": {"source": "a calculated one from the Open Quantum Materials Database", "space_group": "P-1", "cell": {"a": 5.755, "b": 6.486, "c": 7.453, "alpha": 110.16, "beta": 96.68, "gamma": 105.19}, "sites": [["K", "2i", 0.2915, 0.6843, 0.2484], ["Fe", "1a", 0, 0, 0], ["H", "2i", 0.1256, 0.0061, 0.6803], ["H", "2i", 0.1492, 0.1491, 0.3981], ["Te", "2i", 0.3555, 0.6934, 0.7611], ["O", "2i", 0.0404, 0.9997, 0.2912], ["O", "2i", 0.1087, 0.7043, 0.9002], ["O", "2i", 0.2833, 0.3927, 0.5904], ["O", "2i", 0.3603, 0.234, 0.0531], ["O", "2i", 0.3747, 0.8945, 0.6364]]}}, "notes_on_the_results": {"notes": ["DFT reaches this structure both by itself and after a learned potential has taken the relaxation's first steps. No distortion of lower symmetry was looked for, except any that an order of spins or orbitals brings, so the crystal may be unstable against one.", "Through its 6 O, Fe shares corners with 4 Te. Through its 4 O, Te shares corners with 2 Fe. That count leaves out K.", "Occupations of the d shells' natural orbitals, out of 1 for each spin, with U = 2.5 eV on Fe: Fe, majority 1.00 × 3, 0.99, 0.98 and minority 0.98, 0.11, 0.08, 0.03 × 2.", "The electrons with a U may settle in several states, and this is the lowest that a search found in this cell."]}, "run_times": {"relaxation_and_ground_state": ["The learned potential PET-OMat, first guess at the structure, which DFT may not use (19 atoms): 11 s on 4 vCPUs (AMD EPYC).", "r²SCAN+U single point, 24 runs (spin-polarised): from 5 s (19 atoms, 45 k-points) to 81 s (19 atoms, 168 k-points) on 16 vCPUs, summing to 7.2 min.", "r²SCAN+U single point (19 atoms, 36 k-points, light settings): 11 s on 4 vCPUs (Intel Xeon).", "r²SCAN+U search for the lowest filling of the orbitals, 2 runs (19 atoms, 12 k-points, spin-polarised, light settings): 61 s to 2.5 min each on 4 vCPUs (Intel Xeon).", "r²SCAN+U search for the lowest filling of the orbitals (38 atoms, 8 k-points, spin-polarised, light settings): 22 s on 16 vCPUs (Intel Xeon).", "r²SCAN+U relaxation, 2 runs (19 atoms, spin-polarised, 8 steps): 23 s (80 k-points) and 42 s (45 k-points) on 16 vCPUs.", "r²SCAN+U single point with band energies, 3 runs (38 atoms, spin-polarised): from 27 s (18 k-points, bands at 13 k-points) to 82 s (84 k-points, bands at 29 k-points) on 16 vCPUs, summing to 2.6 min.", "r²SCAN+U+SOC single point with band energies (38 atoms, 18 k-points, bands at 13 k-points): 1.8 min on 16 vCPUs (Intel Xeon).", "Together these used 3.7 vCPU-hours."]}}